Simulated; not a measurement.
{"formula": "TaNbRhCu", "space_group": "Pmmm", "property": "electric field gradients and quadrupole couplings", "method": {"name": "r²SCAN", "program": "dft", "known_error": "In our tests on 74 crystals, 83 quadrupole couplings of various elements lay typically 10% from the measured ones, and within 25% four times in five, though small ones can be far off."}, "notes": ["The gradients are for atoms at rest. Vzz is the tensor's principal value of largest size. A coupling is the size of eQVzz/h, for the isotope's tabulated quadrupole moment Q (Stone, IAEA, INDC(NDS)-0833, 2021).", "Spin–orbit coupling is left out, which can move the gradients at and beside Ta. In our tests it moved some heavy elements' by next to nothing, and Bi's in Bi₂Se₃ by over half."], "caution": "Some of these results are doubtful; see the notes after them.", "values": {"sites": {"Ta": {"Vzz_1e21_V_per_m2": 3.59, "asymmetry": 0.09, "isotope": "181Ta", "quadrupole_coupling_size_MHz": 275, "highest_NQR_line_MHz": 59.0}, "Nb": {"Vzz_1e21_V_per_m2": 0.79, "asymmetry": 0.19, "isotope": "93Nb", "quadrupole_coupling_size_MHz": 6.12, "highest_NQR_line_MHz": 1.02}, "Rh": {"Vzz_1e21_V_per_m2": -3.97, "asymmetry": 0.21}, "Cu": {"Vzz_1e21_V_per_m2": -1.34, "asymmetry": 0.22, "Vzz_axis": "along b", "isotope": "63Cu", "quadrupole_coupling_size_MHz": 7.13, "highest_NQR_line_MHz": 3.59}}}, "structure": {"cell": {"a": 3.882, "b": 3.954, "c": 3.948}, "sites": [["Ta", "1a", 0, 0, 0], ["Nb", "1d", 0.5, 0, 0.5], ["Rh", "1f", 0.5, 0.5, 0], ["Cu", "1g", 0, 0.5, 0.5]], "relaxed_in": "r²SCAN", "starting_structure": "a calculated one from the Alexandria database"}, "ground_state": {"method": "r²SCAN", "program": "dft", "energy_above_hull_meV_per_atom": 100, "magnetic_order": "none"}, "notes_on_the_results": {"notes": ["By Löwdin's projections, Cu's d orbitals hold 9.62 electrons, and dxy + dx²−y² − (dxz + dyz)/2 − dz² is +0.02, with z along the axis of Vzz. These counts move charge from anions to cations, so they compare only between sites with like neighbours, and to about 0.03 electron. A positive imbalance makes Vzz more positive, but uneven p orbitals, which aren't counted, often outweigh it.", "At Ta, Nb and Rh, a coarser mesh of k-points may change the gradient by up to a quarter, or by 0.04 × 10²¹ V/m² where it is small."]}, "run_times": {"this_property": ["r²SCAN single point with electric field gradients, 2 runs (4 atoms): 18 s (6,300 k-points) and 77 s (16,000 k-points) on 16 vCPUs (Intel Xeon).", "r²SCAN single point (4 atoms, 3,456 k-points): 57 s on 4 vCPUs (Intel Xeon).", "Together these used 29 vCPU-minutes."]}}